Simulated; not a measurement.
{"formula": "TiIBr", "space_group": "Pmn2_1", "property": "orbital make-up of the electronic states", "method": {"name": "r²SCAN+U+rVV10 (U = 1.4 eV on Ti), with Löwdin's projections of the states", "program": "our DFT code", "known_error": "In our tests on eleven compounds of Cr to Ni, VASP's U, which acts on other orbitals than our DFT code's, gave the d states 1 to 9 points more of the valence edge, in one made the lowest empty state another band's, and moved the d states' centre up by up to 0.4 eV and the anion's p down by up to 0.6 in the five where those were compared, while another choice of orbitals often changes a share by 10 to 60% of itself."}, "notes": ["Our DFT code projects the states on free atoms' orbitals, made orthogonal by Löwdin's method, and our own script averages over energy, so counts and shares are approximate.", "A shell's centre is the mean energy of the middle 80% of its filled states, over all its element's atoms, and its marks are the means around their 10% and 90% points. Its count includes its share of the bonds, so a formally empty shell has one too.", "Energies are from the valence-band top, and states are counted down to −17 eV. A shell may have gaps between its marks, so its centre is a mean and needn't be a level. Weight in a distant band can pull a mark far out, and the centre too.", "The U lowers the filled states of the shell that it acts on and raises the empty ones, so these figures depend on its size.", "The shares of the highest filled and the lowest empty state are means over any states that are degenerate with them. Those within 0.3 eV can differ, since a flatter band nearby can outweigh that state.", "The rest of the states lies in shells that aren't named, such as most elements' outer s, or in no orbital, as between the atoms. Most metals' empty p shells aren't projected on, so their neighbours' counts and shares take in part of that weight.", "These states are calculated without spin–orbit coupling, which would split Br 4p and I 5p.", "The remaining notes are on the crystal's structure and ground state.", "In our tests on five chlorides and bromides, the gap in r²SCAN with a U was up to 1.5 eV too narrow.", "r²SCAN+U+rVV10 can choose the wrong magnetic order, or give one to a crystal that really has none."], "caution": "The crystal's structure or ground state is in some doubt; see the notes after the results.", "values": {"filled_shells": {"Ti 3d": {"electrons_per_atom": 2.7, "centre_eV": -1.1, "lower_mark_eV": -4.3, "upper_mark_eV": -0.1}, "I 5p": {"electrons_per_atom": 5.4, "centre_eV": -2.93, "lower_mark_eV": -4.5, "upper_mark_eV": -2.0}, "Br 4p": {"electrons_per_atom": 5.5, "centre_eV": -3.81, "lower_mark_eV": -4.9, "upper_mark_eV": -2.6}}, "shares_within_0.3_eV_of_the_valence_band_top_percent": {"Ti 3d": 86, "I 5p": 8, "Br 4p": 5, "the rest": 1}, "shares_within_0.3_eV_of_the_conduction_band_bottom_percent": {"Ti 3d": 93, "I 5p": 2, "Br 4p": 2, "the rest": 4}, "shares_of_the_highest_filled_state_percent": {"Ti 3d": 80, "I 5p": 11, "Br 4p": 8, "the rest": 1}, "shares_of_the_lowest_empty_state_percent": {"Ti 3d": 91, "Br 4p": 2, "I 5p": 1, "the rest": 6}}, "structure": {"cell": {"a": 4.069, "b": 6.954, "c": 13.209}, "sites": [["Ti", "2a", 0, -0.0593, -0.0024], ["Ti", "2a", 0, 0.5467, 0.5], ["I", "2a", 0, 0.2835, 0.8689], ["I", "2a", 0, 0.8885, 0.6285], ["Br", "2a", 0, 0.2182, 0.3879], ["Br", "2a", 0, 0.6112, 0.1097]], "relaxed_in": "r²SCAN+U+rVV10 (U = 1.4 eV on Ti)", "starting_structure": "a calculated one from the Open Quantum Materials Database"}, "ground_state": {"method": "r²SCAN+U+rVV10", "program": "our DFT code", "energy_above_hull_meV_per_atom": 7, "magnetic_order": "antiferromagnetic"}, "notes_on_the_results": {"notes": ["The remaining notes are on the crystal's structure and ground state.", "The crystal's relaxation moved far from the starting structure.", "The electrons with a U may settle in several states, and this is the lowest that a search found in this cell."]}, "run_times": {"this_property": ["Our DFT code, r²SCAN+U+rVV10 single point with density of states (24 atoms, 36 k-points, 280-point k-mesh for the density of states, spin-polarised): 18 min on 16 vCPUs (Intel Xeon)."]}}